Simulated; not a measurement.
{"formula": "MnInF6", "space_group": "P-1", "property": "magnetic ordering temperature, exchange couplings and magnons", "method": {"name": "r²SCAN+U (U = 1.7 eV on Mn) fit to collinear orders' energies, with a classical Monte Carlo", "program": "The DFT code and UppASD 6.0.2", "known_error": "On oxides and fluorides with a U it was mostly too low, and came within a quarter of the measured ordering temperature for 7 of 9 in our first test but only 1 of 11 in a second, where it gave 0.1 to 2 times the measured one, and it was far too high for a ferromagnetic iodide."}, "notes": ["These values belong to the calculated collinear order, which may well not be the real one, and another order would have others.", "The couplings are from the energies of collinear orders, with the relaxed crystal held. 20 runs were made, in cells of up to 32 atoms. The k-meshes have 24 to 60 points.", "The Curie–Weiss temperature is much rougher than an ordering temperature, and can have the wrong sign where couplings compete.", "A coupling's neighbours are the number of such pairs that an atom of its first site has, on average.", "With the same couplings, quantum spins S would have mean-field and Curie–Weiss temperatures (S + 1)/S times as large as these classical ones.", "With a U the couplings and magnons may still be too strong. Classical spins order too low, which can hide that in the temperature.", "The remaining notes are on the crystal's structure and ground state.", "In our tests on five chlorides and bromides, the gap in r²SCAN with a U was up to 1.5 eV too narrow. We have tested no fluoride, whose gap may be several eV too narrow.", "r²SCAN+U can choose the wrong magnetic order, or give one to a crystal that really has none."], "caution": "The crystal's structure or ground state is in some doubt; see the notes after the results.", "values": {"curie_temperature_K": 4.4, "mean_field_temperature_K": 5.8, "curie_weiss_temperature_K": 5.8, "model_keeps_the_order": true, "magnon_bandwidth_meV": 1.2, "spin_wave_stiffness_meV_Å2": 3.1, "exchange_stiffness_pJ_per_m": 0.05, "mean_spins_with_what_they_induce_μB": {"Mn": 4.0}, "chief_couplings": [{"pair": "Mn–Mn", "distance_Å": 5.09, "neighbours": 2, "J_meV": 0.1}, {"pair": "Mn–Mn", "distance_Å": 5.12, "neighbours": 2, "J_meV": 0.12}, {"pair": "Mn–Mn", "distance_Å": 5.25, "neighbours": 2, "J_meV": -0.04}, {"pair": "Mn–Mn", "distance_Å": 5.48, "neighbours": 2, "J_meV": 0.13}, {"pair": "Mn–Mn", "distance_Å": 5.5, "neighbours": 2, "J_meV": 0.29}, {"pair": "Mn–Mn", "distance_Å": 5.67, "neighbours": 2, "J_meV": 0.13}, {"pair": "Mn–Mn", "distance_Å": 7.49, "neighbours": 2, "J_meV": 0.02}]}, "structure": {"cell": {"a": 5.09, "b": 5.116, "c": 5.484, "alpha": 89.82, "beta": 62.59, "gamma": 61.94}, "sites": [["Mn", "1a", 0, 0, 0], ["In", "1g", 0, 0.5, 0.5], ["F", "2i", 0.124, 0.1084, 0.2374], ["F", "2i", 0.1342, 0.2331, 0.7654], ["F", "2i", 0.5004, 0.3835, 0.251]], "relaxed_in": "r²SCAN+U (U = 1.7 eV on Mn)", "starting_structure": "a calculated one from the Alexandria database"}, "ground_state": {"method": "r²SCAN+U", "program": "dft", "energy_above_hull_meV_per_atom": 20, "magnetic_order": "ferromagnetic", "kind_of_order_is_decided_in_this_method": false}, "notes_on_the_results": {"notes": ["They are fitted to E = −Σ J e·e over pairs of unit vectors, so a positive J favours parallel spins. There are 7 couplings, out to 7.5 Å, which take in those of longer bonds. The fit misses the energies by 0.02 meV per spin, where those energies span 1.1 meV per spin.", "All of one atom's couplings add up to: Mn +1.51 meV.", "In the model this order is stable against every small turn, so no spiral, canting or other order lies lower.", "The magnons are from linear spin-wave theory without anisotropy. Their stiffness is the geometric mean of three principal values that run from 1.4 to 6.7 meV Å².", "The remaining notes are on the crystal's structure and ground state.", "The magnetic order is undecided, since the lowest states are too close to rank with confidence.", "The gap depends on the order: in r²SCAN+U and on the same k-points, another state, with opposed spins and no net moment, has a gap that is 0.25 eV wider."]}, "run_times": {"this_property": ["r²SCAN+U single point, 20 runs (spin-polarised): from 7 s (16 atoms, 48 k-points) to 31 s (32 atoms, 24 k-points) on 16 vCPUs (Intel Xeon), summing to 4.8 min.", "UppASD, classical Heisenberg Monte Carlo temperature scan with the model's ground state and spin waves (1 spin and 7 couplings per cell, supercells of some thousands of spins): 18 s on 16 vCPUs (AMD EPYC).", "Together these used 82 vCPU-minutes."]}}